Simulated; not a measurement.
{"formula": "SrH2", "space_group": "Pnma", "property": "quasiparticle band gap", "method": {"name": "G₀W₀ from r²SCAN, without phonons or spin–orbit coupling, but for the values that name the coupling", "program": "dft", "known_error": "In our tests on 44 semiconductors without heavy atoms, none an oxide, G₀W₀ from r²SCAN missed the measured band gap by 0.15 eV on average, and was more often too wide."}, "notes": ["For the gap with spin–orbit coupling, each band edge is moved as the coupling moves it in r²SCAN.", "Excitons absorb light below this gap: by some tens of meV in a covalent semiconductor, by up to several tenths of an eV in an oxide, and by 1 to 4 eV where molecular ions or separate groups, such as NO₂⁻ or VO₄³⁻, hold them.", "The DFT code gives the quasiparticle levels, and our own scripts extrapolate them in plane waves and k-points and interpolate them onto a denser mesh of k-points.", "Coordinates of k are in the reciprocal axes of the conventional cell."], "values": {"band_gap_eV": 5.36, "gap_type": "indirect", "valence_top_at": "Γ", "conduction_bottom_at": "near k = (0.46, 0.37, 0)", "least_direct_gap_eV": 6.12, "least_direct_gap_at": "near k = (0, 0, 0.29)", "numerical_error_eV": 0.07, "quasiparticle_weight_at_valence_top": 0.78, "quasiparticle_weight_at_conduction_bottom": 0.82, "gap_between_the_same_states_in_r²SCAN_eV": 3.65, "gap_between_the_same_states_with_bare_exchange_eV": 10.8, "band_gap_with_spin_orbit_eV": 5.36, "least_direct_gap_with_spin_orbit_eV": 6.12}, "structure": {"cell": {"a": 6.347, "b": 3.842, "c": 7.301}, "sites": [["Sr", "4c", 0.2393, 0.25, 0.1119], ["H", "4c", 0.3551, 0.25, 0.4281], ["H", "4c", 0.473, 0.25, 0.8224]], "relaxed_in": "r²SCAN", "starting_structure": "a measured one, of the deuterated compound, from the Crystallography Open Database"}, "ground_state": {"method": "r²SCAN", "program": "dft", "energy_above_hull_meV_per_atom": 0, "band_gap_eV": 3.65, "magnetic_order": "none"}, "notes_on_the_results": {"notes": ["On 40 k-points, with the screening and the empty bands cut off at 100 eV, G₀W₀'s gap is an unconverged 5.23 eV. Extrapolating the mesh, from 16 and 40 points, changes that by 0.00 eV. Extrapolating the basis, by runs with harder PAW files and cutoffs of up to 260 eV on a coarser mesh, and by a remainder that is fitted to higher cutoffs in small cells, changes it by +0.13 eV. An edge lies between the mesh's points, where the correction is interpolated. The numerical error is about ±0.07 eV, mostly from the basis.", "Spin–orbit coupling changes r²SCAN's gap by under 0.02 eV."]}, "run_times": {"this_property": ["G₀W₀@r²SCAN quasiparticle energies with their ground state, 6 runs (12 atoms): from 9 s (4 k-points, 428 bands, 100 eV screening cutoff) to 1.8 min (4 k-points, 1,719 bands, 260 eV screening cutoff) on 4 vCPUs (Intel Xeon), summing to 4.2 min.", "r²SCAN single point with band energies, 2 runs (12 atoms, 54 k-points): 6 s (bands at 1 k-point) and 9 s (bands at 12 k-points) on 4 vCPUs (Intel Xeon).", "r²SCAN+SOC single point with band energies (12 atoms, 54 k-points, with a search for the band edges over many further k-points): 4 s on 16 vCPUs (AMD EPYC).", "Together these used 19 vCPU-minutes."]}}